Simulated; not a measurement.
{"formula": "Ba2Au3Al", "space_group": "Pmm2", "property": "relaxed structure and formation energy", "method": {"name": "r²SCAN", "program": "dft", "known_error": "On alloys and other crystals with few anions or none in our tests, it missed measured formation enthalpies by 0.05 eV per atom and volumes by 1.5% on average. Its competing phases and elements may have used any of our builds. Put on one zero, their energies agreed within 0.13 meV per atom in nine of ten, but about one magnetic run in fifty ended in another state."}, "notes": ["A learned potential took the relaxation's first steps, and DFT finished it. No distortion of lower symmetry was looked for, except any that an order of spins or orbitals brings, so the crystal may be unstable against one.", "The values with spin–orbit coupling rest on a further run, with no atom moved. All the others leave it out.", "The hull is built from a list of measured and predicted phases of these elements, in the same method. Most of those were relaxed by a learned potential and then loosely by DFT, which in a few left the potential's cell as it was.", "In our tests the cohesive energies of 22 transition metals missed by 0.4 eV per atom on average, and a compound carries its elements' errors in proportion.", "The states at the Fermi level are averaged over about 0.1 eV.", "A label such as Ba1 counts that element's sites, in the structure's order.", "The formation energy is relative to bcc Ba, fcc Au and fcc Al.", "Our list of phases has no other structure of this formula, so none was compared."], "structure": {"cell": {"a": 4.427, "b": 4.705, "c": 8.2}, "sites": [["Ba", "1a", 0, 0, 0], ["Ba", "1b", 0, 0.5, 0.471], ["Au", "1c", 0.5, 0, 0.3264], ["Au", "1c", 0.5, 0, 0.6764], ["Au", "1d", 0.5, 0.5, 0.1193], ["Al", "1d", 0.5, 0.5, 0.8054]], "relaxed_in": "r²SCAN", "before_relaxation": {"source": "a calculated one from the Alexandria database", "space_group": "Pmm2", "cell": {"a": 4.453, "b": 4.743, "c": 8.294}, "sites": [["Ba", "1a", 0, 0, 0], ["Ba", "1b", 0, 0.5, 0.4733], ["Au", "1c", 0.5, 0, 0.3278], ["Au", "1c", 0.5, 0, 0.6769], ["Au", "1d", 0.5, 0.5, 0.1201], ["Al", "1d", 0.5, 0.5, 0.8073]]}}, "values": {"formation_energy_eV_per_atom": -0.716, "energy_above_hull_meV_per_atom": 43, "cohesive_energy_eV_per_atom": 3.7, "band_gap_eV": 0.0, "states_at_fermi_level_per_eV_per_atom": 0.58, "unenhanced_sommerfeld_coefficient_mJ_per_K2_per_mol_of_atoms": 1.37, "density_g_per_cm3": 8.68, "volume_Å3_per_atom": 28.47, "magnetic_order": "none", "formation_energy_with_spin_orbit_eV_per_atom": -0.716, "band_gap_with_spin_orbit_eV": 0.0, "states_at_fermi_level_with_spin_orbit_per_eV_per_atom": 0.58, "dimensions_of_bonding": 3, "is_polar": true, "nearest_neighbours_Å": {"Au–Al": 2.57, "Au–Au": 2.87, "Ba–Au": 3.38}, "neighbours": {"Ba1": "8 Au (4 at 3.38, 2 at 3.46 and 2 at 3.47 Å) and 4 Al at 3.60 Å", "Ba2": "10 Au (4 at 3.44 and 6 at 3.64 Å) and 2 Al at 3.52 Å", "Au1": "3 Au (1 at 2.87 and 2 at 2.90 Å) and 6 Ba (4 at 3.44 and 2 at 3.47 Å)", "Au2": "2 Al at 2.58 Å (132° apart), 1 Au at 2.87 Å and 6 Ba (2 at 3.46 and 4 at 3.64 Å)", "Au3": "1 Al at 2.57 Å, 2 Au at 2.90 Å and 6 Ba (4 at 3.38 and 2 at 3.64 Å)", "Al": "3 Au (1 at 2.57 and 2 at 2.58 Å) and 6 Ba (2 at 3.52 and 4 at 3.60 Å)"}, "lowest_mixture_of_other_formulas": [{"formula": "BaAu2", "space_group": "P6/mmm", "share_of_atoms": 0.5, "formation_energy_eV_per_atom": -0.816, "structure_is_from": "the Materials Project"}, {"formula": "BaAuAl", "space_group": "P2_13", "share_of_atoms": 0.5, "formation_energy_eV_per_atom": -0.702, "structure_is_from": "OQMD"}], "energy_above_that_mixture_meV_per_atom": 43}, "notes_on_the_results": {"notes": ["No lower state came from starting with parallel spins."]}, "run_times": {"relaxation_and_ground_state": ["The learned potential PET-MAD, first guess at the structure, which DFT may not use (6 atoms): 13 s on 4 vCPUs (Intel Xeon).", "r²SCAN single point, 5 runs (6 atoms): from 11 s (180 k-points, light settings) to 22 s (540 k-points) on 4 vCPUs (AMD EPYC), summing to 81 s.", "r²SCAN relaxation (6 atoms, 216 k-points, 5 steps): 29 s on 4 vCPUs (AMD EPYC).", "r²SCAN relaxation (6 atoms, 540 k-points, 5 steps): 15 s on 16 vCPUs (AMD EPYC).", "r²SCAN single point with band energies (6 atoms, 280 k-points, bands at 240 k-points): 11 s on 16 vCPUs (AMD EPYC).", "r²SCAN single point with density of states (6 atoms, 108 k-points, 864-point k-mesh for the density of states): 36 s on 4 vCPUs (AMD EPYC).", "r²SCAN+SOC single point with density of states (6 atoms, 108 k-points, 864-point k-mesh for the density of states): 29 s on 16 vCPUs (AMD EPYC).", "Together these used 25 vCPU-minutes."]}}